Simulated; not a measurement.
{"material": "P2₁3 CoSi(110) on I4/mcm Mo₂B(101)", "family": "joints between two conductors", "design": {"substrate": "Mo2B", "film": "CoSi", "fit": 1}, "method": "One abrupt interface between two stoichiometric slabs in vacuum, at 0 K, with the film strained to the substrate. Indices are on the axes of each space group's standard setting. Each crystal was relaxed beforehand in r²SCAN+rVV10 in VASP. The learned potential PET-MAD ranked its faces and endings, and with D3 chose the arrangement, and but for magnetic metals and some other magnets set the film's thinning and inner displacements and each slab's far face, which DFT holds as they are. r²SCAN+rVV10 in our DFT code (PAW, 480 eV, dipole correction) relaxed up to 6 Å on each side of the interface, and the same atoms of each slab alone, for up to three pairs of endings. The values are those of the pair with the highest work of separation less the cost of its two cuts, which is the potential's less what the bare slabs gain in DFT.", "check_against_measurements": {"summary": "The works were compared with published values for 30 pairs. The 6 pairs of solid elements, whose values rest on estimated surface energies, were 0.27 J/m² off (root mean square), but the 24 of a metal on a carbide, nitride or boride, mostly measured as liquid drops and then raised by 28% (the median by which the solid metals' calculated surface energies exceed their liquids' measured surface tensions), were 1.3 J/m² too high on average, and their differences hardly beat predicting none (1.15 against 1.26 J/m²). The work functions of 41 faces, nearly all of elements, were 0.31 eV off, and 0.11 eV too low on average. Works between other compounds, and the distance, are unchecked. About a fifth of the library was added after this comparison: most of its magnets, ordered alloys and semimetals, every crystal of over 24 atoms, and those with Pr, Nd or a noble gas.", "properties": {"work of separation": {"bar": "missed, with an error in a change of 1.18 J/m², against a bar of 0.45 and 1.44 for predicting no change", "least_change_taken_as_resolved": "1.45 J/m²"}, "contact potential": {"bar": "missed, with an error in a change of 0.41 eV, against a bar of 0.30 and 0.82 for predicting no change", "least_change_taken_as_resolved": "0.45 eV"}}}, "warnings": ["Nothing tests how far the two crystals would react in time, or whether this interface could be grown. Other faces, endings or oxygen contents can give very different values."], "caution": "Some of these results are doubtful; see the notes after them.", "substrate": {"formula": "Mo2B", "space_group": "I4/mcm", "lattice_lengths_A": [5.533, 5.533, 4.753], "face": "(101)", "cells_in_the_ending": 1, "outer_planes_before_relaxing": "MoB, Mo at 0.6 Å, MoB at 1.9 Å, Mo at 2.4 Å", "on_the_relaxed_bare_face": "each element's outermost atom lies at a depth of 0.0 Å for Mo and 0.3 Å for B", "bare_work_function_eV": 4.09}, "film": {"formula": "CoSi", "space_group": "P2_13", "lattice_lengths_A": [4.376, 4.376, 4.376], "face": "(110)", "cells_in_the_ending": 1, "outer_planes_before_relaxing": "Si, CoSi at 0.6 Å, Co₂ at 1.4 Å, CoSi at 2.1 Å", "on_the_relaxed_bare_face": "each element's outermost atom lies at a depth of 0.0 Å for Si and 0.6 Å for Co", "note": "The lattice lengths are the unstrained crystal's, and the bare levels the strained film's.", "bare_work_function_eV": 5.07}, "fit": "3 cells of CoSi(110) on 4 of Mo₂B(101), with [1-11] along [10-1], in 80.7 Å² and 180 atoms; the film is strained by +3.2% and −3.8% in the plane and +0.3% along its normal", "values": {"work_of_separation_J_per_m2": 4.38, "shortest_distance_across_A": 2.09, "contact_potential_eV": 0.98}, "standard_errors": {}, "definitions": {"work_of_separation_J_per_m2": "The energy to part the interface into two relaxed slabs, with the film still strained.", "shortest_distance_across_A": "The shortest distance between an atom of the substrate and one of the film.", "contact_potential_eV": "The film's work function less the substrate's, on the bare faces that join."}, "search": ["the learned potential PET-MAD, with D3's dispersion, relaxed 32 placings, and has a work of separation of 4.69 J/m² for this one", "Mo₂B ends, before relaxing and in one cell of its face, in MoB, Mo at 0.6 Å, MoB at 1.9 Å, Mo at 2.4 Å", "CoSi ends, before relaxing and in one cell of its face, in Si, CoSi at 0.6 Å, Co₂ at 1.4 Å, CoSi at 2.1 Å", "CoSi is chiral, and the search may have laid it in either hand"], "other_endings": [], "bonding": "shortest distance across 2.09 Å (Co–B, the film's atom first); contacts within 1.17 times their covalent radii and 0.7 Å of both atoms' shortest: Co–B 2.5 per nm² at 2.09–2.36 Å, Si–B 3.7 per nm² at 2.10–2.23 Å, Co–Mo 17.3 per nm² at 2.40–3.18 Å, Si–Mo 28.5 per nm² at 2.43–3.00 Å", "structure": {"cell_A": [[5.812, 4.409, 0.0], [-6.688, 8.817, 0.0], [0.0, 0.0, 38.4]], "symbols": "Mo B Mo Mo B Mo Mo B Mo Mo B Mo Mo B Mo Mo B Mo Mo B Mo Mo B Mo Mo B Mo Mo B Mo Mo B Mo Mo B Mo Mo B Mo Mo B Mo Mo B Mo Mo B Mo Mo B Mo Mo B Mo Mo B Mo Mo B Mo Mo B Mo Mo B Mo Mo B Mo Mo B Mo Mo B Mo Mo B Mo Mo B Mo Mo B Mo Si Co Si Co Co Co Si Si Si Co Si Co Co Co Si Si Si Co Si Co Co Co Si Si Si Co Si Co Co Co Si Si Si Co Si Co Co Co Si Si Si Co Si Co Co Co Si Si Si Co Si Co Co Co Si Si Si Co Si Co Co Co Si Si Si Co Si Co Co Co Si Si Si Co Si Co Co Co Si Si Si Co Si Co Co Co Si Si Si Co Si Co Co Co Si Si", "substrate_atoms": 84, "positions_from_the_learned_potential_A": [[-1.06, 8.29, 7.16], [-1.3, 5.99, 7.47], [1.07, 6.64, 7.6], [-0.05, 4.54, 8.78], [-2.28, 5.26, 8.99], [-1.21, 7.27, 9.41], [1.04, 6.53, 10.58], [2.13, 8.58, 10.96], [-1.34, 4.78, 11.17], [-1.31, 7.13, 12.4], [0.97, 7.68, 12.69], [0.89, 5.33, 12.98], [-1.41, 4.71, 14.22], [-0.2, 6.79, 14.4], [2.06, 7.29, 14.77], [0.74, 5.24, 15.98], [-1.56, 5.7, 16.44], [-0.37, 7.81, 16.5], [1.89, 7.36, 17.69], [-2.62, 4.96, 17.85], [-0.39, 5.28, 18.46], [-5.64, 8.29, 7.16], [-0.07, 10.4, 7.47], [-3.5, 6.64, 7.6], [1.19, 8.95, 8.78], [-1.05, 9.67, 8.99], [0.02, 11.68, 9.41], [-3.54, 6.53, 10.58], [-2.45, 8.58, 10.96], [-0.11, 9.19, 11.17], [-0.08, 11.54, 12.4], [-3.6, 7.68, 12.69], [-3.68, 5.33, 12.98], [-0.18, 9.14, 14.18], [-4.78, 6.81, 14.4], [-2.51, 7.3, 14.77], [-3.82, 5.25, 15.92], [-0.36, 10.19, 16.35], [-4.88, 7.82, 16.53], [-2.6, 7.23, 17.78], [-1.35, 9.44, 17.69], [0.84, 9.87, 18.29], [2.29, 3.89, 7.16], [2.04, 1.58, 7.47], [-2.27, 11.04, 7.6], [-3.39, 8.95, 8.78], [1.06, 0.85, 8.99], [2.13, 2.87, 9.41], [-2.31, 10.94, 10.58], [5.48, 4.17, 10.96], [-4.69, 9.19, 11.17], [2.03, 2.72, 12.4], [-2.37, 12.09, 12.69], [-2.45, 9.74, 12.98], [-4.77, 9.14, 14.21], [3.15, 2.42, 14.39], [-1.29, 11.74, 14.79], [-2.62, 9.69, 15.91], [1.75, 1.34, 16.45], [3.01, 3.44, 16.52], [-1.34, 11.75, 17.92], [-5.94, 9.35, 17.88], [-3.61, 9.85, 18.32], [-2.29, 3.89, 7.16], [3.27, 5.99, 7.47], [-0.16, 2.23, 7.6], [4.53, 4.54, 8.78], [2.29, 5.26, 8.99], [3.36, 7.27, 9.41], [-0.2, 2.12, 10.58], [0.9, 4.17, 10.96], [3.23, 4.78, 11.17], [3.26, 7.13, 12.4], [-0.26, 3.28, 12.69], [-0.34, 0.92, 12.98], [3.16, 4.74, 14.2], [-1.44, 2.38, 14.44], [0.83, 2.88, 14.81], [-0.51, 0.86, 16.03], [2.98, 5.76, 16.44], [-1.55, 3.39, 16.59], [0.73, 2.86, 17.94], [1.94, 5.04, 17.97], [4.13, 5.67, 18.51], [1.04, 4.33, 31.24], [0.45, 10.4, 30.65], [1.14, 8.22, 30.67], [3.05, 7.03, 30.04], [0.61, 6.16, 29.84], [-3.36, 5.06, 29.09], [2.59, 4.95, 29.35], [0.14, 9.61, 28.57], [1.83, 7.35, 28.22], [-0.38, 7.47, 27.62], [0.38, 5.29, 27.66], [2.24, 4.01, 26.99], [1.42, 9.12, 26.74], [1.63, 6.5, 26.08], [-2.41, 3.43, 26.11], [-0.68, 6.66, 25.51], [1.02, 4.43, 25.13], [0.45, 10.4, 24.53], [1.21, 8.2, 24.55], [3.08, 6.94, 23.92], [0.6, 6.19, 23.68], [-3.35, 5.01, 22.99], [2.59, 4.92, 23.04], [0.16, 9.58, 22.39], [1.88, 7.3, 22.01], [-0.36, 7.43, 21.51], [0.35, 5.25, 21.36], [2.25, 4.06, 20.97], [1.41, 9.01, 20.59], [1.77, 6.37, 19.95], [-2.3, 3.59, 19.56], [-0.23, 7.62, 19.26], [-1.48, 11.67, 31.24], [-1.19, 4.52, 30.65], [-0.51, 2.34, 30.67], [1.41, 1.15, 30.04], [4.78, 4.69, 29.84], [0.81, 3.59, 29.09], [-5.74, 7.89, 29.35], [-1.51, 3.73, 28.57], [0.18, 1.48, 28.22], [3.78, 6.0, 27.62], [4.54, 3.82, 27.66], [-0.28, 11.36, 26.99], [-0.22, 3.24, 26.74], [-0.02, 0.63, 26.08], [1.75, 1.96, 26.11], [3.49, 5.19, 25.51], [-1.5, 11.78, 25.13], [-1.2, 4.53, 24.53], [-0.45, 2.34, 24.56], [-5.27, 9.89, 23.94], [4.78, 4.72, 23.67], [0.77, 3.59, 23.01], [-5.73, 7.83, 23.02], [-1.52, 3.73, 22.35], [0.18, 1.49, 22.06], [3.82, 5.99, 21.43], [4.63, 3.88, 21.39], [-0.21, 11.34, 20.83], [-0.26, 3.24, 20.51], [0.24, 0.53, 19.87], [1.69, 2.06, 20.21], [3.14, 3.5, 19.03], [-3.12, 5.8, 31.24], [2.97, 3.06, 30.65], [-3.03, 9.69, 30.67], [-1.11, 8.5, 30.04], [-3.55, 7.63, 29.84], [-1.72, 10.93, 29.09], [-1.57, 6.42, 29.35], [2.66, 2.26, 28.57], [-2.34, 8.82, 28.22], [-4.55, 8.94, 27.62], [-3.79, 6.76, 27.66], [-1.93, 5.48, 26.99], [-2.74, 10.59, 26.74], [-2.54, 7.97, 26.08], [-0.77, 9.31, 26.11], [-4.84, 8.13, 25.51], [-3.15, 5.9, 25.13], [2.97, 3.08, 24.58], [-2.96, 9.68, 24.57], [-1.08, 8.4, 23.94], [-3.56, 7.65, 23.68], [-1.69, 10.92, 23.02], [-1.59, 6.35, 23.0], [2.67, 2.3, 22.53], [-2.31, 8.87, 22.11], [-4.51, 8.93, 21.52], [-3.77, 6.67, 21.41], [-1.91, 5.48, 20.76], [-2.82, 10.75, 20.73], [-2.49, 8.03, 20.08], [-1.18, 9.74, 19.74], [-4.76, 7.86, 19.26]], "relaxed_positions_A": [[-1.06, 8.29, 7.16], [-1.3, 5.99, 7.47], [1.07, 6.64, 7.6], [-0.05, 4.54, 8.78], [-2.28, 5.26, 8.99], [-1.21, 7.27, 9.41], [1.04, 6.53, 10.58], [2.13, 8.58, 10.96], [-1.34, 4.78, 11.17], [-1.31, 7.13, 12.4], [0.97, 7.68, 12.69], [0.89, 5.33, 12.98], [-1.39, 4.71, 14.23], [-0.19, 6.79, 14.4], [2.07, 7.28, 14.78], [0.76, 5.26, 15.98], [-1.53, 5.7, 16.42], [-0.35, 7.81, 16.52], [1.91, 7.36, 17.7], [-2.61, 4.94, 17.86], [-0.38, 5.27, 18.46], [-5.64, 8.29, 7.16], [-0.07, 10.4, 7.47], [-3.5, 6.64, 7.6], [1.19, 8.95, 8.78], [-1.05, 9.67, 8.99], [0.02, 11.68, 9.41], [-3.54, 6.53, 10.58], [-2.45, 8.58, 10.96], [-0.11, 9.19, 11.17], [-0.08, 11.54, 12.4], [-3.6, 7.68, 12.69], [-3.68, 5.33, 12.98], [-0.16, 9.13, 14.2], [-4.77, 6.81, 14.4], [-2.51, 7.29, 14.79], [-3.79, 5.26, 15.91], [-0.32, 10.19, 16.37], [-4.86, 7.83, 16.53], [-2.59, 7.19, 17.83], [-1.33, 9.42, 17.78], [0.87, 9.88, 18.3], [2.29, 3.89, 7.16], [2.04, 1.58, 7.47], [-2.27, 11.04, 7.6], [-3.39, 8.95, 8.78], [1.06, 0.85, 8.99], [2.13, 2.87, 9.41], [-2.31, 10.94, 10.58], [5.48, 4.17, 10.96], [-4.69, 9.19, 11.17], [2.03, 2.72, 12.4], [-2.37, 12.09, 12.69], [-2.45, 9.74, 12.98], [-4.74, 9.14, 14.22], [3.16, 2.41, 14.4], [-1.26, 11.73, 14.81], [-2.58, 9.7, 15.95], [1.77, 1.36, 16.45], [3.04, 3.46, 16.53], [-1.32, 11.75, 17.96], [-5.95, 9.34, 17.9], [-3.62, 9.86, 18.33], [-2.29, 3.89, 7.16], [3.27, 5.99, 7.47], [-0.16, 2.23, 7.6], [4.53, 4.54, 8.78], [2.29, 5.26, 8.99], [3.36, 7.27, 9.41], [-0.2, 2.12, 10.58], [0.9, 4.17, 10.96], [3.23, 4.78, 11.17], [3.26, 7.13, 12.4], [-0.26, 3.28, 12.69], [-0.34, 0.92, 12.98], [3.18, 4.74, 14.22], [-1.42, 2.38, 14.42], [0.85, 2.87, 14.82], [-0.48, 0.88, 16.03], [3.0, 5.77, 16.43], [-1.53, 3.39, 16.57], [0.75, 2.89, 17.97], [1.94, 5.03, 17.98], [4.14, 5.67, 18.51], [1.04, 4.34, 31.3], [0.45, 10.42, 30.72], [1.14, 8.23, 30.74], [3.05, 7.05, 30.11], [0.61, 6.18, 29.91], [-3.36, 5.07, 29.16], [2.59, 4.96, 29.42], [0.14, 9.63, 28.64], [1.82, 7.37, 28.28], [-0.39, 7.48, 27.69], [0.37, 5.3, 27.72], [2.24, 4.03, 27.06], [1.42, 9.14, 26.81], [1.62, 6.52, 26.15], [-2.42, 3.45, 26.18], [-0.68, 6.67, 25.58], [1.02, 4.45, 25.2], [0.44, 10.42, 24.59], [1.2, 8.21, 24.6], [3.07, 6.96, 23.98], [0.59, 6.19, 23.71], [-3.35, 5.02, 23.02], [2.58, 4.93, 23.08], [0.14, 9.61, 22.46], [1.88, 7.3, 22.03], [-0.38, 7.45, 21.52], [0.34, 5.27, 21.37], [2.24, 4.05, 20.99], [1.36, 9.03, 20.68], [1.78, 6.33, 19.94], [-2.35, 3.59, 19.62], [-0.21, 7.61, 19.27], [-1.48, 11.69, 31.3], [-1.2, 4.54, 30.72], [-0.51, 2.35, 30.74], [1.4, 1.17, 30.11], [4.78, 4.71, 29.91], [0.8, 3.6, 29.16], [-5.74, 7.9, 29.42], [-1.51, 3.75, 28.64], [0.18, 1.49, 28.28], [3.78, 6.01, 27.69], [4.54, 3.83, 27.72], [-0.29, 11.37, 27.06], [-0.22, 3.26, 26.81], [-0.02, 0.64, 26.15], [1.75, 1.98, 26.18], [3.49, 5.2, 25.58], [-1.51, 11.8, 25.2], [-1.22, 4.55, 24.58], [-0.46, 2.35, 24.61], [-5.27, 9.89, 24.0], [4.77, 4.73, 23.71], [0.75, 3.61, 23.04], [-5.74, 7.86, 23.07], [-1.52, 3.74, 22.4], [0.17, 1.52, 22.11], [3.81, 6.01, 21.43], [4.62, 3.89, 21.46], [-0.21, 11.38, 20.88], [-0.28, 3.25, 20.52], [0.19, 0.57, 19.92], [1.69, 2.06, 20.24], [3.17, 3.52, 19.07], [-3.13, 5.81, 31.3], [2.97, 3.07, 30.72], [-3.03, 9.7, 30.74], [-1.12, 8.52, 30.11], [-3.56, 7.65, 29.91], [-1.72, 10.95, 29.16], [-1.58, 6.43, 29.42], [2.66, 2.28, 28.64], [-2.34, 8.84, 28.28], [-4.55, 8.95, 27.69], [-3.79, 6.77, 27.72], [-1.93, 5.49, 27.06], [-2.75, 10.61, 26.81], [-2.54, 7.99, 26.15], [-0.77, 9.33, 26.18], [-4.85, 8.14, 25.58], [-3.15, 5.92, 25.2], [2.95, 3.1, 24.63], [-2.97, 9.7, 24.62], [-1.1, 8.41, 24.0], [-3.57, 7.66, 23.73], [-1.7, 10.94, 23.07], [-1.6, 6.37, 23.05], [2.67, 2.3, 22.57], [-2.33, 8.88, 22.15], [-4.51, 8.96, 21.55], [-3.76, 6.7, 21.45], [-1.92, 5.48, 20.79], [-2.82, 10.76, 20.74], [-2.5, 8.06, 20.06], [-1.09, 9.73, 19.84], [-4.79, 7.88, 19.27]], "largest_force_eV_per_A": 0.055}, "notes_on_the_results": {"warnings": ["The joined cell has rearranged, moving an atom of Si in CoSi by 1.7 Å, and another search could end elsewhere.", "The crystals have begun to react or mix, and the values include that. These atoms have lost at least half of their shortest bonds to their own crystal, and are bonded to the other: 1 Si of CoSi (from Co to B)."]}, "run_times": ["structure search with the learned potential PET-MAD and D3 (180 atoms): 556 s on 16 vCPUs (AMD EPYC).", "r²SCAN+rVV10 relaxation of a slab in our DFT code, 3 runs (84 to 180 atoms): 81 to 236 s each on 16 vCPUs (AMD EPYC, Intel Xeon).", "r²SCAN+rVV10 single point of a slab in our DFT code (180 atoms): 301 s on 60 vCPUs (Intel Xeon).", "r²SCAN+rVV10 single point of a slab in our DFT code, 2 runs (84 to 96 atoms): 140 to 165 s each on 16 vCPUs (AMD EPYC)."]}